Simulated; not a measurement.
{"series": "Core levels after a step on bare rutile TiO₂(110): HY dissociates at a bond to H", "what_changes": "the molecule HY", "about": "These values are gathered from the members' own records, and the series may have further members that aren't given here. A pair of members is compared in the methods that have both. The methods disagree on it if two put it in opposite orders, each by more than any stated margin, and it's otherwise too close to tell if one is within that margin. Signs are counted likewise. A percentage is null where the mean size is within the margin. Agreement between methods doesn't show that they're right.", "quantities": [{"quantity": "shift from the substrate's own line, of a surface atom that the species has changed, in eV", "methods_and_checks": ["Plane-wave PAW DFT in VASP 6.6.1, as the difference of total energies with and without a core hole, corrected on a surface for the hole's periodic images. Each functional takes the same structure, which r²SCAN+rVV10 in our DFT code relaxed, mostly from a learned potential's proposal. Each element's binding energies are tied to one measured line, so the functionals' agreement on their size shows little, and it's their changes between members that test them. The runs have a frozen core, and on our test molecules r²SCAN's 2p shifts of Al, Si, P and S were on average 6 to 7% larger than all-electron PySCF's, by up to 0.6 eV, and some metals' were off by as large a share or more. A small shift whose initial- and final-state parts nearly cancel can be off by a larger one. A member with unlike atoms of an element gives the sort that its note names. Unless the quantity names an element, that atom can be of another element from one member to the next, as the one that binds comes first. Outside metals each face has its own zero, its vacuum level, so a change of binding energy between faces includes that of their potentials, and spectra wouldn't show it as it stands. Members can differ in their site and coverage, and their own records have the known errors."], "members": [{"member": "H₂", "note": "2p3/2 of surface Ti bonded to H and 5 O; its own record has a doubt. Its energy was slow to settle, probably as electrons drifted into a level that the hole pulls down, so every functional's value may include some or all of that transfer.", "HSE06": -0.45, "PBEsol": -0.24}, {"member": "H₂O", "note": "2p3/2 of surface Ti bonded to 5 O, and to O of the species; its own record has a doubt. Its energy was slow to settle, probably as electrons drifted into a level that the hole pulls down, so every functional's value may include some or all of that transfer.", "HSE06": 0.29}, {"member": "H₂S", "note": "2p3/2 of surface Ti bonded to 5 O, and to S of the species; its sort is unchecked against measurements", "r²SCAN": -0.1, "HSE06": -0.22}, {"member": "MeOH", "note": "2p3/2 of surface Ti bonded to 5 O, and to O of the species; its own record has a doubt. Its energy was slow to settle, probably as electrons drifted into a level that the hole pulls down, so every functional's value may include some or all of that transfer.", "HSE06": 0.02, "PBEsol": 0.1}, {"member": "NH₃", "note": "2p3/2 of surface Ti bonded to 5 O, and to N of the species; its own record has a doubt. Its energy was slow to settle, probably as electrons drifted into a level that the hole pulls down, so every functional's value may include some or all of that transfer.", "HSE06": -0.02, "PBEsol": 0.1}, {"member": "N₂H₄", "note": "2p3/2 of surface Ti bonded to 5 O, and to N of the species", "r²SCAN": -0.13, "HSE06": -0.21, "PBEsol": -0.1}]}, {"quantity": "O 1s binding energy from the clean face's vacuum level, in eV", "methods_and_checks": ["Plane-wave PAW DFT in VASP 6.6.1, as the difference of total energies with and without a core hole, corrected on a surface for the hole's periodic images. Each functional takes the same structure, which r²SCAN+rVV10 in our DFT code relaxed, mostly from a learned potential's proposal. Each element's binding energies are tied to one measured line, so the functionals' agreement on their size shows little, and it's their changes between members that test them. The runs have a frozen core, and on our test molecules r²SCAN's 2p shifts of Al, Si, P and S were on average 6 to 7% larger than all-electron PySCF's, by up to 0.6 eV, and some metals' were off by as large a share or more. A small shift whose initial- and final-state parts nearly cancel can be off by a larger one. A member with unlike atoms of an element gives the sort that its note names. Unless the quantity names an element, that atom can be of another element from one member to the next, as the one that binds comes first. Outside metals each face has its own zero, its vacuum level, so a change of binding energy between faces includes that of their potentials, and spectra wouldn't show it as it stands. Members can differ in their site and coverage, and their own records have the known errors."], "members": [{"member": "H₂O", "note": "1s of O in OH, bonded to H, and to Ti of the surface", "r²SCAN": 537.06, "HSE06": 537.11, "PBEsol": 537.04}, {"member": "MeOH", "note": "1s of O in CH3O, bonded to C, and to Ti of the surface", "r²SCAN": 537.01, "HSE06": 537.03, "PBEsol": 537.1}], "agreement": {"margin": 0.1, "all methods": {"on_each_member's_sign": {"agree": 2, "disagree": 0}, "on_each_pair's_order": {"agree": 0, "disagree": 0, "too_close_to_tell": 1}}, "HSE06 against r²SCAN": {"on_each_member's_sign": {"agree": 2, "disagree": 0}, "on_each_pair's_order": {"agree": 0, "disagree": 0, "too_close_to_tell": 1}, "mean_difference": 0.035, "mean_absolute_difference_as_percent_of_the_mean_size": 0.0, "mean_absolute_difference_in_changes_between_members_as_percent_of_their_mean_size": null}, "PBEsol against r²SCAN": {"on_each_member's_sign": {"agree": 2, "disagree": 0}, "on_each_pair's_order": {"agree": 0, "disagree": 0, "too_close_to_tell": 1}, "mean_difference": 0.035, "mean_absolute_difference_as_percent_of_the_mean_size": 0.0, "mean_absolute_difference_in_changes_between_members_as_percent_of_their_mean_size": null}}}, {"quantity": "N 1s binding energy from the clean face's vacuum level, in eV", "methods_and_checks": ["Plane-wave PAW DFT in VASP 6.6.1, as the difference of total energies with and without a core hole, corrected on a surface for the hole's periodic images. Each functional takes the same structure, which r²SCAN+rVV10 in our DFT code relaxed, mostly from a learned potential's proposal. Each element's binding energies are tied to one measured line, so the functionals' agreement on their size shows little, and it's their changes between members that test them. The runs have a frozen core, and on our test molecules r²SCAN's 2p shifts of Al, Si, P and S were on average 6 to 7% larger than all-electron PySCF's, by up to 0.6 eV, and some metals' were off by as large a share or more. A small shift whose initial- and final-state parts nearly cancel can be off by a larger one. A member with unlike atoms of an element gives the sort that its note names. Unless the quantity names an element, that atom can be of another element from one member to the next, as the one that binds comes first. Outside metals each face has its own zero, its vacuum level, so a change of binding energy between faces includes that of their potentials, and spectra wouldn't show it as it stands. Members can differ in their site and coverage, and their own records have the known errors."], "members": [{"member": "NH₃", "note": "1s of N in NH2, bonded to 2 H, and to Ti of the surface", "r²SCAN": 403.52, "HSE06": 403.6, "PBEsol": 403.54}, {"member": "N₂H₄", "note": "1s of N in H3N2, bonded to H and N, and to Ti of the surface", "r²SCAN": 404.3, "HSE06": 404.39, "PBEsol": 404.36}], "agreement": {"margin": 0.1, "all methods": {"on_each_member's_sign": {"agree": 2, "disagree": 0}, "on_each_pair's_order": {"agree": 1, "disagree": 0}}, "HSE06 against r²SCAN": {"on_each_member's_sign": {"agree": 2, "disagree": 0}, "on_each_pair's_order": {"agree": 1, "disagree": 0}, "mean_difference": 0.085, "mean_absolute_difference_as_percent_of_the_mean_size": 0.0, "mean_absolute_difference_in_changes_between_members_as_percent_of_their_mean_size": 1.3}, "PBEsol against r²SCAN": {"on_each_member's_sign": {"agree": 2, "disagree": 0}, "on_each_pair's_order": {"agree": 1, "disagree": 0}, "mean_difference": 0.04, "mean_absolute_difference_as_percent_of_the_mean_size": 0.0, "mean_absolute_difference_in_changes_between_members_as_percent_of_their_mean_size": 5.1}}}]}